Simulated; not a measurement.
{"formula": "Ba2CuUO6", "space_group": "I4/m", "property": "magnetic ordering temperature, exchange couplings and magnons", "method": {"name": "r²SCAN+U (U = 3 eV on Cu) fit to collinear orders' energies, with a classical Monte Carlo", "program": "The DFT code and UppASD 6.0.2", "known_error": "Our tests had too few crystals with such spins to give its error."}, "notes": ["The couplings are from the energies of collinear orders, with the relaxed crystal held. 14 runs were made, in cells of up to 40 atoms. The k-meshes have 16 to 36 points.", "Without a U, this fit gave KCuF₃ five times its measured temperature, so with spins on Cu its temperatures may be far too high.", "The Curie–Weiss temperature is much rougher than an ordering temperature, and can have the wrong sign where couplings compete.", "A coupling's neighbours are the number of such pairs that an atom of its first site has, on average.", "With the same couplings, quantum spins S would have mean-field and Curie–Weiss temperatures (S + 1)/S times as large as these classical ones.", "With a U the couplings and magnons may still be too strong. Classical spins order too low, which can hide that in the temperature.", "The values leave out spin–orbit coupling.", "The remaining notes are on the crystal's structure and ground state.", "In our tests on ten oxides and oxychlorides of divalent Cu, the gap in r²SCAN with a U missed measured ones by 0.4 eV on average, and was from 1.0 too narrow to 0.4 too wide.", "With spin–orbit coupling a gap in r²SCAN+U is usually too narrow, so it needn't be nearer the real one than the gap without.", "r²SCAN+U can choose the wrong magnetic order, or give one to a crystal that really has none."], "caution": "Some of these results are doubtful; see the notes after them.", "values": {"neel_temperature_K": 4.2, "mean_field_temperature_K": 7.7, "curie_weiss_temperature_K": 0.96, "model_keeps_the_order": true, "magnon_bandwidth_meV": 6.2, "fastest_magnon_speed_km_per_s": 2.0, "mean_spins_with_what_they_induce_μB": {"Cu": 1.0}, "chief_couplings": [{"pair": "Cu–Cu", "distance_Å": 5.77, "neighbours": 4, "spins": "opposed", "J_meV": -0.22}, {"pair": "Cu–Cu", "distance_Å": 8.16, "neighbours": 4, "spins": "parallel", "J_meV": 0.28}]}, "structure": {"cell": {"a": 5.769, "c": 8.943}, "sites": [["Ba", "4d", 0, 0.5, 0.25], ["Cu", "2a", 0, 0, 0], ["U", "2b", 0, 0, 0.5], ["O", "4e", 0, 0, 0.2735], ["O", "8h", 0.2213, 0.265, 0]], "relaxed_in": "r²SCAN+U (U = 3 eV on Cu)", "starting_structure": "a calculated one from the Materials Project"}, "ground_state": {"method": "r²SCAN+U", "program": "dft", "energy_above_hull_meV_per_atom": 16, "magnetic_order": "antiferromagnetic"}, "notes_on_the_results": {"notes": ["They are fitted to E = −Σ J e·e over pairs of unit vectors, so a positive J favours parallel spins. There are 4 couplings, out to 8.9 Å, which take in those of longer bonds. Of the couplings, 2 are too small to tell from none, and taken as none. The fit misses the energies by 0.01 meV per spin, where those energies span 1.6 meV per spin.", "All of one atom's couplings add up to: Cu +1.98 meV. In such a sum each counts as positive where it favours this order. In the model, parallel spins lie 0.87 meV per spin above this order, with the structure held.", "In the model this order is stable against every small turn, so no spiral, canting or other order lies lower.", "In one direction its order has next to no stiffness, since its layers or chains are hardly coupled or since couplings cancel, and a lone layer or chain of such spins never quite orders. So the Monte Carlo's figure is only an estimate: the temperature at which the order spreads across the finite sample that was simulated, or across one of its layers. Whether and where the real crystal orders would depend on its anisotropy and on quantum fluctuations, which are left out.", "The magnons are from linear spin-wave theory without anisotropy. The long waves' speed in the slowest direction couldn't be settled."]}, "run_times": {"this_property": ["r²SCAN+U single point, 4 runs (20 atoms, spin-polarised): from 28 s (36 k-points) to 43 s (32 k-points) on 4 vCPUs (AMD EPYC), summing to 2.4 min.", "r²SCAN+U single point, 10 runs (spin-polarised): from 21 s to 49 s (both of those: 40 atoms, 16 k-points) on 16 vCPUs (AMD EPYC), summing to 6.0 min.", "UppASD, classical Heisenberg Monte Carlo temperature scan with the model's ground state and spin waves (2 spins and 8 couplings per cell, supercells of some thousands of spins): 25 s on 16 vCPUs (Intel Xeon).", "Together these used 1.9 vCPU-hours."]}}